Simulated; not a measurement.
{"formula": "C8H14N2O5", "space_group": "Cc", "property": "effective masses", "method": {"name": "r²SCAN+rVV10 without spin–orbit coupling or phonons, as the bare bands' conductivity masses, averaged over each edge's carriers at 300 K", "program": "The DFT code and BoltzTraP2 26.3.1"}, "notes": ["A carrier's mass is the harmonic mean over directions.", "The distance to the next band is the least at one k-point, among the states within 0.1 eV of the edge.", "Values are capped at 50 mₑ. A heavier mass is only rough, and the interpolation's noise can make it far too light.", "Coordinates of k are in the reciprocal axes of the conventional cell.", "The remaining notes are on the crystal's structure and ground state.", "In a crystal of molecules, the gap in r²SCAN+rVV10 was typically 35 to 45% narrower than by G₀W₀ in our tests."], "values": {"electron_mass_mₑ": 6.2, "electron_masses_by_direction_mₑ": {"along [10−1]": 3.5, "along b": 6.5, "at 26° from the normal to the bc plane": 22}, "electron_density_of_states_mass_mₑ": 8.5, "effective_density_of_conduction_states_at_300_K_per_cm3": 6.3e+20, "conduction_bottom_at": "near k = (0.25, 1, 0.19)", "distance_to_the_next_conduction_band_eV": 0.0, "hole_mass_mₑ": 3.4, "hole_masses_by_direction_mₑ": {"at 17° from [101]": 1.7, "at 18° from [10−1]": 3.5, "along b": "over 50"}, "hole_density_of_states_mass_mₑ": 4.5, "effective_density_of_valence_states_at_300_K_per_cm3": 2.4e+20, "valence_top_at": "Γ", "distance_to_the_next_valence_band_eV": 0.15}, "structure": {"cell": {"a": 5.2, "b": 18.807, "c": 9.926, "beta": 95.4}, "sites": [["C", "4a", 0, 0.0523, 0], ["C", "4a", 0.0424, 0.253, 0.7193], ["C", "4a", 0.1949, 0.0887, 0.9215], ["C", "4a", 0.2131, 0.3296, 0.2068], ["C", "4a", 0.2469, 0.4094, 0.8455], ["C", "4a", 0.2575, 0.443, 0.7091], ["C", "4a", 0.4032, 0.2437, 0.3496], ["C", "4a", 0.4778, 0.4129, 0.6364], ["H", "4a", 0.0379, 0.2539, 0.9404], ["H", "4a", 0.0587, 0.305, 0.6731], ["H", "4a", 0.059, -0.0036, 0.0117], ["H", "4a", 0.0616, 0.4079, 1.0034], ["H", "4a", 0.0704, 0.4347, 0.6509], ["H", "4a", 0.158, 0.0808, 0.2011], ["H", "4a", 0.1022, 0.3203, 0.3978], ["H", "4a", 0.2349, 0.2293, 0.7381], ["H", "4a", 0.2765, 0.5005, 0.7231], ["H", "4a", 0.2834, 0.196, 0.3519], ["H", "4a", 0.3357, 0.091, 0.7495], ["H", "4a", 0.3147, 0.448, 0.438], ["H", "4a", 0.4143, 0.3139, 0.0433], ["H", "4a", 0.4516, 0.3555, 0.6221], ["O", "4a", 0.0596, 0.3778, 0.161], ["O", "4a", 0.0524, 0.4314, 0.9121], ["O", "4a", 0.1917, 0.0676, 0.7943], ["O", "4a", 0.345, 0.1337, 0.972], ["O", "4a", 0.4052, 0.3654, 0.8912], ["N", "4a", 0.2417, 0.3074, 0.3364], ["N", "4a", 0.3708, 0.2926, 0.1328]], "relaxed_in": "r²SCAN+rVV10", "starting_structure": "a measured one from the Crystallography Open Database"}, "ground_state": {"method": "r²SCAN+rVV10", "program": "dft", "energy_above_hull_meV_per_atom": 119, "magnetic_order": "none"}, "notes_on_the_results": {"notes": ["Holes, whose edge lies at Γ: 1.67 mₑ at 17° from [101], 3.55 at 18° from [10−1] and 660 along b, with a harmonic mean of 3.40. Their density-of-states mass, with all bands and valleys, is 4.50 mₑ. At the edge's own wavevector, the next band lies 0.37 eV lower. Among the states within 0.1 eV of the edge, that vertical distance falls to about 0.15 eV.", "The remaining notes are on the crystal's structure and ground state.", "Its volume ends 6% smaller than in the measured structure from which it began. The calculation leaves out thermal and zero-point expansion."], "on_the_method": {"known_error": "We have no test on crystals of molecules or on bands as narrow as its electrons' and holes', whose masses depend strongly on the functional, and whose real carriers often hop as small polarons."}}, "run_times": {"this_property": ["r²SCAN+rVV10 single point with band energies, 6 runs (58 atoms, 20 k-points): from 8 s (bands at 1 k-point) to 2.2 min (bands at 320 k-points) on 16 vCPUs (AMD EPYC), summing to 7.1 min.", "BoltzTraP2, band interpolation and Boltzmann transport (58 atoms, 6 bands, 511 irreducible k-points): 4 s on 4 vCPUs (AMD EPYC).", "Together these used 1.9 vCPU-hours."]}}